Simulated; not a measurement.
{"formula": "Zr3NbS8", "space_group": "R-3m", "property": "band gap", "method": {"name": "HSE06, without phonons or spin–orbit coupling", "program": "dft", "known_error": "In our tests HSE06 left no gap in two magnets that are measured to have one of about 1 eV or more."}, "notes": ["The calculation keeps the crystal's symmetry, so it could miss a gap that needs orbitals or charges to order, or atoms to pair.", "Spin–orbit coupling, which is left out, can open a gap in a partly filled 4d or 5d shell.", "An atomic sphere holds only a third to three quarters of a 4d or 5d ion's spin."], "caution": "The crystal's structure or ground state is in some doubt; see the notes after the results.", "structure": {"cell": {"a": 7.211, "c": 17.907}, "sites": [["Zr", "9d", 0.5, 0, 0.5], ["Nb", "3b", 0, 0, 0.5], ["S", "6c", 0, 0, 0.2489], ["S", "18h", 0.1622, 0.8378, 0.5815]], "relaxed_in": "r²SCAN+rVV10", "starting_structure": "a calculated one from the Alexandria database"}, "values": {"band_gap_eV": 0.0, "sizes_of_the_largest_moments_within_atomic_spheres_μB": {"Nb": 0.45}}, "ground_state": {"method": "r²SCAN+rVV10", "program": "dft", "energy_above_hull_meV_per_atom": 53, "band_gap_eV": 0.0, "magnetic_order": "antiferromagnetic"}, "notes_on_the_results": {"notes": ["The remaining notes are on the crystal's structure and ground state.", "The crystal's relaxation began in space group C2/m with 12 atoms in the primitive cell, and ended within 0.03 Å of the higher symmetry of space group R-3m.", "DFT often gives a metal weak moments that the real one lacks, so this one's may not be real.", "The ground state's Fermi level lies about 0.4 eV above a gap of about 0.6 eV, with 2 electrons between them for every 24 atoms."]}, "run_times": {"this_property": ["HSE06 single point with band energies, 2 runs (24 atoms, 36 k-points, bands at 5 k-points, spin-polarised): 95 s to 2.7 min each on 32 vCPUs (AMD EPYC).", "PBEsol+U single point, 6 runs (24 atoms, 4 k-points, spin-polarised): 10 to 14 s each on 4 vCPUs (AMD EPYC), summing to 72 s.", "PBEsol+U search for the lowest filling of the orbitals (24 atoms, 4 k-points, spin-polarised, light settings): 3.8 min on 4 vCPUs (AMD EPYC).", "Together these used 2.6 vCPU-hours."]}}